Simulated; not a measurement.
{"series": "Monolayers with Cl as an adatom", "what_changes": "the host", "about": "These values are gathered from the members' own records, and the series may have further members that aren't given here. A pair of members is compared in the methods that have both. The methods disagree on it if two put it in opposite orders, each by more than any stated margin, and it's otherwise too close to tell if one is within that margin. Signs are counted likewise. A percentage is null where the mean size is within the margin. Agreement between methods doesn't show that they're right.", "quantities": [{"quantity": "the neutral defect's formation energy, with every element from its own phase, in eV", "methods_and_checks": ["Plane-wave DFT, of single defects or pairs in free-standing monolayers, in cells of 72 to 252 sites at Γ, with no spin–orbit coupling. Each charge's lowest shape and spin was searched for, and charged cells are corrected to a lone defect. HSE06, r²SCAN+rVV10 and rev-vdW-DF2 are relaxed on their own lattices. The screened hybrid, whose exact exchange follows the sheet's screening, is a single point on HSE06's structure. X_Y is X on a site of Y, v a vacancy, ad an adatom and i an interstitial. The levels missed their lab check, by about 15% of the gap against 12 that were measured on substrates, and ordered those no better than chance. HSE06's type of doping was right in 24 of 26 cases. No formation energy was checked against a measurement."], "members": [{"member": "Cl_ad in MoS₂", "HSE06": 0.77, "r²SCAN+rVV10": 0.46, "rev-vdW-DF2": 0.43}, {"member": "Cl_ad in WS₂", "HSE06": 0.8, "r²SCAN+rVV10": 0.49, "rev-vdW-DF2": 0.47}, {"member": "Cl_ad in WSe₂", "HSE06": 0.62, "r²SCAN+rVV10": 0.33, "rev-vdW-DF2": 0.27}, {"member": "Cl_ad in MoSe₂", "HSE06": 0.59, "r²SCAN+rVV10": 0.29, "rev-vdW-DF2": 0.26}, {"member": "Cl_ad in MoTe₂", "HSE06": 0.22, "r²SCAN+rVV10": -0.09, "rev-vdW-DF2": -0.08}, {"member": "Cl_ad in h-BN", "HSE06": 0.97, "r²SCAN+rVV10": 0.66, "rev-vdW-DF2": 0.68}, {"member": "Cl_ad in InSe", "note": "In HSE06 the neutral adatom has moved one of the sheet's atoms 1.8 Å off its site, so this isn't a plain adatom's value.", "HSE06": 0.05, "r²SCAN+rVV10": -0.1, "rev-vdW-DF2": -0.08}, {"member": "Cl_ad in phosphorene", "HSE06": -0.05, "r²SCAN+rVV10": -0.35, "rev-vdW-DF2": -0.39}, {"member": "Cl_ad in HfS₂", "HSE06": 0.82, "r²SCAN+rVV10": 0.55, "rev-vdW-DF2": 0.48}, {"member": "Cl_ad in ZrS₂", "note": "In rev-vdW-DF2 a carrier spreads over the cell, unlike in HSE06.", "HSE06": 0.67, "r²SCAN+rVV10": 0.38, "rev-vdW-DF2": 0.19}, {"member": "Cl_ad in HfSe₂", "note": "A carrier spreads over the cell, so this value depends on the cell's size. In r²SCAN+rVV10 it moves by +0.28 eV from Γ to the zone's boundary.", "HSE06": 0.43, "r²SCAN+rVV10": 0.02, "rev-vdW-DF2": -0.25}, {"member": "Cl_ad in ZrSe₂", "note": "A carrier spreads over the cell, so this value depends on the cell's size. In r²SCAN+rVV10 it moves by +0.27 eV from Γ to the zone's boundary.", "HSE06": 0.27, "r²SCAN+rVV10": -0.13, "rev-vdW-DF2": -0.37}, {"member": "Cl_ad in PtSe₂", "HSE06": 0.3, "r²SCAN+rVV10": -0.01, "rev-vdW-DF2": -0.07}, {"member": "Cl_ad in SnS₂", "HSE06": 0.82, "r²SCAN+rVV10": 0.55, "rev-vdW-DF2": 0.45}, {"member": "Cl_ad in SnSe₂", "note": "In rev-vdW-DF2 a carrier spreads over the cell, unlike in HSE06.", "HSE06": 0.51, "r²SCAN+rVV10": 0.24, "rev-vdW-DF2": 0.04}, {"member": "Cl_ad in PdSe₂", "HSE06": 0.21, "r²SCAN+rVV10": -0.28, "rev-vdW-DF2": -0.2}, {"member": "Cl_ad in GaSe", "note": "In HSE06 the neutral adatom has moved one of the sheet's atoms 1.7 Å off its site, so this isn't a plain adatom's value.", "HSE06": 0.21, "r²SCAN+rVV10": 0.1, "rev-vdW-DF2": 0.14}, {"member": "Cl_ad in GaS", "note": "In HSE06 the neutral adatom has moved one of the sheet's atoms 1.7 Å off its site, so this isn't a plain adatom's value.", "HSE06": 0.16, "r²SCAN+rVV10": 0.05, "rev-vdW-DF2": 0.15}, {"member": "Cl_ad in GaTe", "note": "In HSE06 the neutral adatom has moved one of the sheet's atoms 1.8 Å off its site, so this isn't a plain adatom's value. At the charge 0, r²SCAN+rVV10 has another shape or spin than HSE06, and rev-vdW-DF2 starts from that.", "HSE06": 0.13, "r²SCAN+rVV10": 0.0, "rev-vdW-DF2": -0.03}, {"member": "Cl_ad in MoSi₂N₄", "HSE06": 0.19, "r²SCAN+rVV10": -0.23, "rev-vdW-DF2": -0.17}, {"member": "Cl_ad in SnO", "HSE06": -0.53, "r²SCAN+rVV10": -0.79, "rev-vdW-DF2": -0.66}, {"member": "Cl_ad in SnS", "HSE06": -0.66, "r²SCAN+rVV10": -0.97, "rev-vdW-DF2": -0.9}, {"member": "Cl_ad in SnSe", "note": "In rev-vdW-DF2 a carrier spreads over the cell, unlike in HSE06.", "HSE06": -0.76, "r²SCAN+rVV10": -1.1, "rev-vdW-DF2": -1.12}, {"member": "Cl_ad in GeS", "HSE06": -0.53, "r²SCAN+rVV10": -0.81, "rev-vdW-DF2": -0.73}, {"member": "Cl_ad in GeSe", "note": "In rev-vdW-DF2 a carrier spreads over the cell, unlike in HSE06.", "HSE06": -0.66, "r²SCAN+rVV10": -0.95, "rev-vdW-DF2": -1.12}, {"member": "Cl_ad in MoSSe on the S face", "HSE06": 0.73, "r²SCAN+rVV10": 0.42, "rev-vdW-DF2": 0.39}, {"member": "Cl_ad in MoSSe on the Se face", "HSE06": 0.63, "r²SCAN+rVV10": 0.33, "rev-vdW-DF2": 0.3}, {"member": "Cl_ad in WSSe on the S face", "HSE06": 0.76, "r²SCAN+rVV10": 0.45, "rev-vdW-DF2": 0.42}, {"member": "Cl_ad in WSSe on the Se face", "HSE06": 0.66, "r²SCAN+rVV10": 0.36, "rev-vdW-DF2": 0.26}, {"member": "Cl_ad in WTe₂", "note": "At the charge 0, r²SCAN+rVV10 has another shape or spin than HSE06, and rev-vdW-DF2 starts from that.", "HSE06": 0.25, "r²SCAN+rVV10": -0.09, "rev-vdW-DF2": -0.17}, {"member": "Cl_ad in PdS₂", "HSE06": 0.37, "r²SCAN+rVV10": -0.14, "rev-vdW-DF2": -0.06}, {"member": "Cl_ad in arsenene", "HSE06": -0.08, "r²SCAN+rVV10": -0.32, "rev-vdW-DF2": -0.33}, {"member": "Cl_ad in antimonene", "HSE06": -0.46, "r²SCAN+rVV10": -0.71, "rev-vdW-DF2": -0.77}, {"member": "Cl_ad in ZrNCl", "note": "At the charge 0, r²SCAN+rVV10 has another shape or spin than HSE06, and rev-vdW-DF2 starts from that.", "HSE06": 1.22, "r²SCAN+rVV10": 1.04, "rev-vdW-DF2": 1.05}, {"member": "Cl_ad in TiS₃", "HSE06": 0.68, "r²SCAN+rVV10": 0.37, "rev-vdW-DF2": 0.36}, {"member": "Cl_ad in BiOCl", "HSE06": 1.09, "r²SCAN+rVV10": 0.83, "rev-vdW-DF2": 0.84}], "agreement": {"margin": 0.1, "all methods": {"on_each_member's_sign": {"agree": 21, "disagree": 6, "too_close_to_tell": 9}, "on_each_pair's_order": {"agree": 502, "disagree": 19, "too_close_to_tell": 109}}, "r²SCAN+rVV10 against HSE06": {"on_each_member's_sign": {"agree": 22, "disagree": 4, "too_close_to_tell": 10}, "on_each_pair's_order": {"agree": 518, "disagree": 7, "too_close_to_tell": 105}, "mean_difference": -0.293, "mean_absolute_difference_as_percent_of_the_mean_size": 55.9, "mean_absolute_difference_in_changes_between_members_as_percent_of_their_mean_size": 15.7}, "rev-vdW-DF2 against HSE06": {"on_each_member's_sign": {"agree": 23, "disagree": 5, "too_close_to_tell": 8}, "on_each_pair's_order": {"agree": 511, "disagree": 15, "too_close_to_tell": 104}, "mean_difference": -0.326, "mean_absolute_difference_as_percent_of_the_mean_size": 62.1, "mean_absolute_difference_in_changes_between_members_as_percent_of_their_mean_size": 25.4}}}, {"quantity": "the (+1/0) level, in eV above the middle of each method's own gap", "methods_and_checks": ["Plane-wave DFT, of single defects or pairs in free-standing monolayers, in cells of 72 to 252 sites at Γ, with no spin–orbit coupling. Each charge's lowest shape and spin was searched for, and charged cells are corrected to a lone defect. HSE06, r²SCAN+rVV10 and rev-vdW-DF2 are relaxed on their own lattices. The screened hybrid, whose exact exchange follows the sheet's screening, is a single point on HSE06's structure. X_Y is X on a site of Y, v a vacancy, ad an adatom and i an interstitial. The levels missed their lab check, by about 15% of the gap against 12 that were measured on substrates, and ordered those no better than chance. HSE06's type of doping was right in 24 of 26 cases. No formation energy was checked against a measurement."], "members": [{"member": "Cl_ad in MoS₂", "note": "HSE06's gap is 2.22 eV.", "HSE06": -0.56, "screened hybrid": -0.62, "r²SCAN+rVV10": -0.6, "rev-vdW-DF2": -0.66}, {"member": "Cl_ad in WS₂", "note": "HSE06's gap is 2.36 eV.", "HSE06": -0.96, "screened hybrid": -0.98, "r²SCAN+rVV10": -0.95, "rev-vdW-DF2": -0.99}, {"member": "Cl_ad in WSe₂", "note": "HSE06's gap is 2.08 eV.", "HSE06": -1.14, "screened hybrid": -1.17, "r²SCAN+rVV10": -1.11, "rev-vdW-DF2": -1.15}, {"member": "Cl_ad in MoSe₂", "note": "HSE06's gap is 1.98 eV.", "HSE06": -0.79, "screened hybrid": -0.84, "r²SCAN+rVV10": -0.79, "rev-vdW-DF2": -0.84}, {"member": "Cl_ad in MoTe₂", "note": "HSE06's gap is 1.57 eV.", "HSE06": -0.4, "screened hybrid": -0.45, "r²SCAN+rVV10": -0.4, "rev-vdW-DF2": -0.45}, {"member": "Cl_ad in h-BN", "note": "HSE06's gap is 5.67 eV. At the charge +1 the carrier is lower when spread over the cell in r²SCAN+rVV10, where a higher state that holds it is counted.", "HSE06": -3.09, "screened hybrid": -3.01, "r²SCAN+rVV10": -3.49, "rev-vdW-DF2": -3.14}, {"member": "Cl_ad in InSe", "note": "HSE06's gap is 2.27 eV. In HSE06 the neutral adatom has moved one of the sheet's atoms 1.8 Å off its site, so this isn't a plain adatom's value.", "HSE06": 0.22, "screened hybrid": 0.16, "r²SCAN+rVV10": 0.12, "rev-vdW-DF2": 0.23}, {"member": "Cl_ad in phosphorene", "note": "HSE06's gap is 1.60 eV.", "HSE06": -0.53, "screened hybrid": -0.59, "r²SCAN+rVV10": -0.58, "rev-vdW-DF2": -0.59}, {"member": "Cl_ad in HfS₂", "note": "HSE06's gap is 2.18 eV. In HSE06 the charge 0 is never the lowest (negative U).", "HSE06": 0.29, "screened hybrid": 0.2, "r²SCAN+rVV10": 0.11, "rev-vdW-DF2": 0.08}, {"member": "Cl_ad in ZrS₂", "note": "HSE06's gap is 2.05 eV. In rev-vdW-DF2 a carrier spreads over the cell, unlike in HSE06. In HSE06 the charge 0 is never the lowest (negative U).", "HSE06": 0.37, "screened hybrid": 0.23, "r²SCAN+rVV10": 0.17, "rev-vdW-DF2": -0.01}, {"member": "Cl_ad in HfSe₂", "note": "HSE06's gap is 1.36 eV. A carrier spreads over the cell at one of the two charges, so this value depends on the cell's size. In r²SCAN+rVV10 it moves by +0.24 eV from Γ to the zone's boundary. In HSE06 the charge 0 is never the lowest (negative U).", "HSE06": -0.22, "screened hybrid": -0.33, "r²SCAN+rVV10": -0.51, "rev-vdW-DF2": -0.71}, {"member": "Cl_ad in ZrSe₂", "note": "HSE06's gap is 1.21 eV. A carrier spreads over the cell at one of the two charges, so this value depends on the cell's size. In r²SCAN+rVV10 it moves by +0.09 eV from Γ to the zone's boundary. In HSE06 the charge 0 is never the lowest (negative U).", "HSE06": -0.15, "screened hybrid": -0.27, "r²SCAN+rVV10": -0.36, "rev-vdW-DF2": -0.47}, {"member": "Cl_ad in PtSe₂", "note": "HSE06's gap is 1.98 eV.", "HSE06": -0.36, "screened hybrid": -0.39, "r²SCAN+rVV10": -0.45, "rev-vdW-DF2": -0.42}, {"member": "Cl_ad in SnS₂", "note": "HSE06's gap is 2.52 eV. In HSE06 the charge 0 is never the lowest (negative U).", "HSE06": 0.49, "screened hybrid": 0.4, "r²SCAN+rVV10": 0.28, "rev-vdW-DF2": 0.29}, {"member": "Cl_ad in SnSe₂", "note": "HSE06's gap is 1.52 eV. In rev-vdW-DF2 a carrier spreads over the cell, unlike in HSE06. In HSE06 the charge 0 is never the lowest (negative U).", "HSE06": 0.33, "screened hybrid": 0.23, "r²SCAN+rVV10": 0.11, "rev-vdW-DF2": 0.02}, {"member": "Cl_ad in PdSe₂", "note": "HSE06's gap is 2.21 eV.", "HSE06": -0.78, "screened hybrid": -0.95, "r²SCAN+rVV10": -1.03, "rev-vdW-DF2": -0.88}, {"member": "Cl_ad in GaSe", "note": "HSE06's gap is 2.85 eV. In HSE06 the neutral adatom has moved one of the sheet's atoms 1.7 Å off its site, so this isn't a plain adatom's value.", "HSE06": -0.07, "screened hybrid": -0.19, "r²SCAN+rVV10": -0.19, "rev-vdW-DF2": 0.07}, {"member": "Cl_ad in GaS", "note": "HSE06's gap is 3.24 eV. In HSE06 the neutral adatom has moved one of the sheet's atoms 1.7 Å off its site, so this isn't a plain adatom's value.", "HSE06": -0.18, "screened hybrid": -0.28, "r²SCAN+rVV10": -0.25, "rev-vdW-DF2": -0.14}, {"member": "Cl_ad in GaTe", "note": "HSE06's gap is 2.17 eV. In HSE06 the neutral adatom has moved one of the sheet's atoms 1.8 Å off its site, so this isn't a plain adatom's value. At the charge +1, r²SCAN+rVV10 has another shape or spin than HSE06, and rev-vdW-DF2 starts from that. At the charge 0, r²SCAN+rVV10 has another shape or spin than HSE06, and rev-vdW-DF2 starts from that.", "HSE06": -0.46, "screened hybrid": -0.56, "r²SCAN+rVV10": -0.57, "rev-vdW-DF2": -0.43}, {"member": "Cl_ad in MoSi₂N₄", "note": "HSE06's gap is 2.28 eV.", "HSE06": -1.3, "screened hybrid": -1.28, "r²SCAN+rVV10": -1.16, "rev-vdW-DF2": -1.08}, {"member": "Cl_ad in SnO", "note": "HSE06's gap is 3.99 eV. In HSE06 the charge 0 is never the lowest (negative U).", "HSE06": -0.04, "screened hybrid": -0.05, "r²SCAN+rVV10": -0.3, "rev-vdW-DF2": -0.32}, {"member": "Cl_ad in SnS", "note": "HSE06's gap is 2.23 eV. In HSE06 the charge 0 is never the lowest (negative U).", "HSE06": -0.14, "screened hybrid": -0.21, "r²SCAN+rVV10": -0.37, "rev-vdW-DF2": -0.34}, {"member": "Cl_ad in SnSe", "note": "HSE06's gap is 1.60 eV. In rev-vdW-DF2 a carrier spreads over the cell, unlike in HSE06. At the charge +1, r²SCAN+rVV10 has another shape or spin than HSE06, and rev-vdW-DF2 starts from that. In HSE06 the charge 0 is never the lowest (negative U).", "HSE06": -0.32, "screened hybrid": -0.39, "r²SCAN+rVV10": -0.49, "rev-vdW-DF2": -0.59}, {"member": "Cl_ad in GeS", "note": "HSE06's gap is 2.46 eV. In HSE06 the charge 0 is never the lowest (negative U).", "HSE06": -0.08, "screened hybrid": -0.16, "r²SCAN+rVV10": -0.27, "rev-vdW-DF2": -0.38}, {"member": "Cl_ad in GeSe", "note": "HSE06's gap is 1.91 eV. In rev-vdW-DF2 a carrier spreads over the cell, unlike in HSE06. In HSE06 the charge 0 is never the lowest (negative U).", "HSE06": -0.27, "screened hybrid": -0.37, "r²SCAN+rVV10": -0.41, "rev-vdW-DF2": -0.94}, {"member": "Cl_ad in MoSSe on the S face", "note": "HSE06's gap is 2.10 eV.", "HSE06": -0.36, "screened hybrid": -0.42, "r²SCAN+rVV10": -0.41, "rev-vdW-DF2": -0.47}, {"member": "Cl_ad in MoSSe on the Se face", "note": "HSE06's gap is 2.10 eV.", "HSE06": -0.97, "screened hybrid": -1.02, "r²SCAN+rVV10": -0.97, "rev-vdW-DF2": -1.01}, {"member": "Cl_ad in WSSe on the S face", "note": "HSE06's gap is 2.24 eV.", "HSE06": -0.75, "screened hybrid": -0.77, "r²SCAN+rVV10": -0.74, "rev-vdW-DF2": -0.78}, {"member": "Cl_ad in WSSe on the Se face", "note": "HSE06's gap is 2.24 eV. The defect overlaps its images, so this value depends on the cell's size. In r²SCAN+rVV10 it moves by -0.17 eV from Γ to the zone's boundary. At the charge +1, r²SCAN+rVV10 has another shape or spin than HSE06, and rev-vdW-DF2 starts from that.", "HSE06": -1.34, "screened hybrid": -1.36, "r²SCAN+rVV10": -1.28, "rev-vdW-DF2": -1.2}, {"member": "Cl_ad in WTe₂", "note": "HSE06's gap is 1.53 eV. In r²SCAN+rVV10 with spin–orbit coupling a carrier spreads over the cell, unlike in HSE06. At the charge 0, r²SCAN+rVV10 has another shape or spin than HSE06, and rev-vdW-DF2 starts from that.", "HSE06": -0.42, "screened hybrid": -0.5, "r²SCAN+rVV10": -0.49, "rev-vdW-DF2": -0.58}, {"member": "Cl_ad in PdS₂", "note": "HSE06's gap is 2.19 eV.", "HSE06": -0.72, "screened hybrid": -0.85, "r²SCAN+rVV10": -0.96, "rev-vdW-DF2": -0.87}, {"member": "Cl_ad in arsenene", "note": "HSE06's gap is 2.27 eV.", "HSE06": -0.43, "screened hybrid": -0.49, "r²SCAN+rVV10": -0.51, "rev-vdW-DF2": -0.55}, {"member": "Cl_ad in antimonene", "note": "HSE06's gap is 1.80 eV.", "HSE06": -0.53, "screened hybrid": -0.61, "r²SCAN+rVV10": -0.64, "rev-vdW-DF2": -0.72}, {"member": "Cl_ad in ZrNCl", "note": "Its atoms didn't stay as named."}, {"member": "Cl_ad in TiS₃", "note": "Its atoms didn't stay as named."}, {"member": "Cl_ad in BiOCl", "note": "HSE06's gap is 3.77 eV. At the charge +1 the same atoms were 1.3 eV lower as another defect, in HSE06, which isn't counted.", "HSE06": -1.53, "screened hybrid": -1.58}], "agreement": {"margin": 0.1, "all methods": {"on_each_member's_sign": {"agree": 28, "disagree": 0, "too_close_to_tell": 6}, "on_each_pair's_order": {"agree": 435, "disagree": 21, "too_close_to_tell": 105}}, "screened hybrid against HSE06": {"on_each_member's_sign": {"agree": 31, "disagree": 0, "too_close_to_tell": 3}, "on_each_pair's_order": {"agree": 490, "disagree": 0, "too_close_to_tell": 71}, "mean_difference": -0.0671, "mean_absolute_difference_as_percent_of_the_mean_size": 12.0, "mean_absolute_difference_in_changes_between_members_as_percent_of_their_mean_size": 7.6}, "r²SCAN+rVV10 against HSE06": {"on_each_member's_sign": {"agree": 30, "disagree": 0, "too_close_to_tell": 3}, "on_each_pair's_order": {"agree": 431, "disagree": 1, "too_close_to_tell": 96}, "mean_difference": -0.116, "mean_absolute_difference_as_percent_of_the_mean_size": 22.7, "mean_absolute_difference_in_changes_between_members_as_percent_of_their_mean_size": 20.0}, "rev-vdW-DF2 against HSE06": {"on_each_member's_sign": {"agree": 27, "disagree": 0, "too_close_to_tell": 6}, "on_each_pair's_order": {"agree": 415, "disagree": 19, "too_close_to_tell": 94}, "mean_difference": -0.132, "mean_absolute_difference_as_percent_of_the_mean_size": 29.0, "mean_absolute_difference_in_changes_between_members_as_percent_of_their_mean_size": 30.0}}}, {"quantity": "the (0/-1) level, in eV above the middle of each method's own gap", "methods_and_checks": ["Plane-wave DFT, of single defects or pairs in free-standing monolayers, in cells of 72 to 252 sites at Γ, with no spin–orbit coupling. Each charge's lowest shape and spin was searched for, and charged cells are corrected to a lone defect. HSE06, r²SCAN+rVV10 and rev-vdW-DF2 are relaxed on their own lattices. The screened hybrid, whose exact exchange follows the sheet's screening, is a single point on HSE06's structure. X_Y is X on a site of Y, v a vacancy, ad an adatom and i an interstitial. The levels missed their lab check, by about 15% of the gap against 12 that were measured on substrates, and ordered those no better than chance. HSE06's type of doping was right in 24 of 26 cases. No formation energy was checked against a measurement."], "members": [{"member": "Cl_ad in MoS₂", "note": "HSE06's gap is 2.22 eV.", "HSE06": 0.38, "screened hybrid": 0.34, "r²SCAN+rVV10": 0.3, "rev-vdW-DF2": 0.18}, {"member": "Cl_ad in WS₂", "note": "HSE06's gap is 2.36 eV.", "HSE06": 0.17, "screened hybrid": 0.15, "r²SCAN+rVV10": 0.12, "rev-vdW-DF2": 0.02}, {"member": "Cl_ad in WSe₂", "note": "HSE06's gap is 2.08 eV.", "HSE06": -0.24, "screened hybrid": -0.23, "r²SCAN+rVV10": -0.23, "rev-vdW-DF2": -0.29}, {"member": "Cl_ad in MoSe₂", "note": "HSE06's gap is 1.98 eV.", "HSE06": -0.04, "screened hybrid": -0.05, "r²SCAN+rVV10": -0.04, "rev-vdW-DF2": -0.16}, {"member": "Cl_ad in MoTe₂", "note": "HSE06's gap is 1.57 eV.", "HSE06": -0.18, "screened hybrid": -0.17, "r²SCAN+rVV10": -0.15, "rev-vdW-DF2": -0.21}, {"member": "Cl_ad in h-BN", "note": "HSE06's gap is 5.67 eV.", "HSE06": -0.62, "screened hybrid": -0.43, "r²SCAN+rVV10": -0.87, "rev-vdW-DF2": -0.66}, {"member": "Cl_ad in InSe", "note": "HSE06's gap is 2.27 eV. In HSE06 the neutral adatom has moved one of the sheet's atoms 1.8 Å off its site, so this isn't a plain adatom's value. At the charge -1 the same atoms were 0.2 eV lower as another defect, in r²SCAN+rVV10's rough search, which isn't counted.", "HSE06": 0.38, "screened hybrid": 0.37, "r²SCAN+rVV10": 0.29, "rev-vdW-DF2": 0.34}, {"member": "Cl_ad in phosphorene", "note": "HSE06's gap is 1.60 eV.", "HSE06": 0.35, "screened hybrid": 0.36, "r²SCAN+rVV10": 0.34, "rev-vdW-DF2": 0.28}, {"member": "Cl_ad in HfS₂", "note": "HSE06's gap is 2.18 eV. In HSE06 the charge 0 is never the lowest (negative U).", "HSE06": -0.56, "screened hybrid": -0.6, "r²SCAN+rVV10": -0.56, "rev-vdW-DF2": -0.56}, {"member": "Cl_ad in ZrS₂", "note": "HSE06's gap is 2.05 eV. In rev-vdW-DF2 a carrier spreads over the cell, unlike in HSE06. In HSE06 the charge 0 is never the lowest (negative U).", "HSE06": -0.51, "screened hybrid": -0.54, "r²SCAN+rVV10": -0.51, "rev-vdW-DF2": -0.37}, {"member": "Cl_ad in HfSe₂", "note": "HSE06's gap is 1.36 eV. A carrier spreads over the cell, so this is a shallow, band-like level whose depth is mostly set by the cell's size, above all in the screened hybrid. In r²SCAN+rVV10 it moves by -0.20 eV from Γ to the zone's boundary. In HSE06 the charge 0 is never the lowest (negative U).", "HSE06": -0.46, "screened hybrid": -0.48, "r²SCAN+rVV10": -0.29, "rev-vdW-DF2": -0.1}, {"member": "Cl_ad in ZrSe₂", "note": "HSE06's gap is 1.21 eV. A carrier spreads over the cell, so this is a shallow, band-like level whose depth is mostly set by the cell's size, above all in the screened hybrid. In r²SCAN+rVV10 it moves by -0.19 eV from Γ to the zone's boundary. In HSE06 the charge 0 is never the lowest (negative U).", "HSE06": -0.41, "screened hybrid": -0.41, "r²SCAN+rVV10": -0.26, "rev-vdW-DF2": -0.07}, {"member": "Cl_ad in PtSe₂", "note": "HSE06's gap is 1.98 eV.", "HSE06": 0.17, "screened hybrid": 0.17, "r²SCAN+rVV10": 0.12, "rev-vdW-DF2": 0.09}, {"member": "Cl_ad in SnS₂", "note": "HSE06's gap is 2.52 eV. In HSE06 the charge 0 is never the lowest (negative U).", "HSE06": 0.29, "screened hybrid": 0.33, "r²SCAN+rVV10": 0.42, "rev-vdW-DF2": 0.5}, {"member": "Cl_ad in SnSe₂", "note": "HSE06's gap is 1.52 eV. In rev-vdW-DF2 a carrier spreads over the cell, unlike in HSE06. In HSE06 the charge 0 is never the lowest (negative U).", "HSE06": 0.26, "screened hybrid": 0.28, "r²SCAN+rVV10": 0.39, "rev-vdW-DF2": 0.55}, {"member": "Cl_ad in PdSe₂", "note": "HSE06's gap is 2.21 eV.", "HSE06": 0.21, "screened hybrid": 0.3, "r²SCAN+rVV10": 0.27, "rev-vdW-DF2": 0.16}, {"member": "Cl_ad in GaSe", "note": "HSE06's gap is 2.85 eV. In HSE06 the neutral adatom has moved one of the sheet's atoms 1.7 Å off its site, so this isn't a plain adatom's value.", "HSE06": 0.2, "screened hybrid": 0.24, "r²SCAN+rVV10": 0.1, "rev-vdW-DF2": 0.11}, {"member": "Cl_ad in GaS", "note": "HSE06's gap is 3.24 eV. In HSE06 the neutral adatom has moved one of the sheet's atoms 1.7 Å off its site, so this isn't a plain adatom's value.", "HSE06": 0.34, "screened hybrid": 0.39, "r²SCAN+rVV10": 0.26, "rev-vdW-DF2": 0.07}, {"member": "Cl_ad in GaTe", "note": "HSE06's gap is 2.17 eV. In HSE06 the neutral adatom has moved one of the sheet's atoms 1.8 Å off its site, so this level may join two forms. At the charge 0, r²SCAN+rVV10 has another shape or spin than HSE06, and rev-vdW-DF2 starts from that.", "HSE06": 0.07, "screened hybrid": 0.05, "r²SCAN+rVV10": -0.11, "rev-vdW-DF2": -0.08}, {"member": "Cl_ad in MoSi₂N₄", "note": "HSE06's gap is 2.28 eV.", "HSE06": -0.33, "screened hybrid": -0.33, "r²SCAN+rVV10": -0.32, "rev-vdW-DF2": -0.27}, {"member": "Cl_ad in SnO", "note": "HSE06's gap is 3.99 eV. At the charge -1, r²SCAN+rVV10 has another shape or spin than HSE06, and rev-vdW-DF2 starts from that. In HSE06 the charge 0 is never the lowest (negative U).", "HSE06": -0.66, "screened hybrid": -0.62, "r²SCAN+rVV10": -0.63, "rev-vdW-DF2": -0.7}, {"member": "Cl_ad in SnS", "note": "HSE06's gap is 2.23 eV. In HSE06 the charge 0 is never the lowest (negative U).", "HSE06": -0.29, "screened hybrid": -0.29, "r²SCAN+rVV10": -0.29, "rev-vdW-DF2": -0.28}, {"member": "Cl_ad in SnSe", "note": "HSE06's gap is 1.60 eV. In rev-vdW-DF2 a carrier spreads over the cell, unlike in HSE06. In HSE06 the charge 0 is never the lowest (negative U).", "HSE06": -0.42, "screened hybrid": -0.4, "r²SCAN+rVV10": -0.34, "rev-vdW-DF2": -0.28}, {"member": "Cl_ad in GeS", "note": "HSE06's gap is 2.46 eV. In HSE06 the charge 0 is never the lowest (negative U).", "HSE06": -0.23, "screened hybrid": -0.2, "r²SCAN+rVV10": -0.19, "rev-vdW-DF2": -0.23}, {"member": "Cl_ad in GeSe", "note": "HSE06's gap is 1.91 eV. In rev-vdW-DF2 a carrier spreads over the cell, unlike in HSE06. In HSE06 the charge 0 is never the lowest (negative U).", "HSE06": -0.36, "screened hybrid": -0.33, "r²SCAN+rVV10": -0.29, "rev-vdW-DF2": -0.26}, {"member": "Cl_ad in MoSSe on the S face", "note": "HSE06's gap is 2.10 eV.", "HSE06": 0.49, "screened hybrid": 0.45, "r²SCAN+rVV10": 0.41, "rev-vdW-DF2": 0.29}, {"member": "Cl_ad in MoSSe on the Se face", "note": "HSE06's gap is 2.10 eV.", "HSE06": -0.13, "screened hybrid": -0.14, "r²SCAN+rVV10": -0.14, "rev-vdW-DF2": -0.24}, {"member": "Cl_ad in WSSe on the S face", "note": "HSE06's gap is 2.24 eV.", "HSE06": 0.28, "screened hybrid": 0.26, "r²SCAN+rVV10": 0.23, "rev-vdW-DF2": 0.14}, {"member": "Cl_ad in WSSe on the Se face", "note": "HSE06's gap is 2.24 eV.", "HSE06": -0.33, "screened hybrid": -0.32, "r²SCAN+rVV10": -0.32, "rev-vdW-DF2": -0.33}, {"member": "Cl_ad in WTe₂", "note": "HSE06's gap is 1.53 eV. In r²SCAN+rVV10 with spin–orbit coupling a carrier spreads over the cell, unlike in HSE06. At the charge 0, r²SCAN+rVV10 has another shape or spin than HSE06, and rev-vdW-DF2 starts from that.", "HSE06": -0.31, "screened hybrid": -0.29, "r²SCAN+rVV10": -0.22, "rev-vdW-DF2": -0.19}, {"member": "Cl_ad in PdS₂", "note": "HSE06's gap is 2.19 eV. At the charge -1, r²SCAN+rVV10 has another shape or spin than HSE06, and rev-vdW-DF2 starts from that.", "HSE06": 0.61, "screened hybrid": 0.66, "r²SCAN+rVV10": 0.57, "rev-vdW-DF2": 0.46}, {"member": "Cl_ad in arsenene", "note": "HSE06's gap is 2.27 eV.", "HSE06": 0.07, "screened hybrid": 0.09, "r²SCAN+rVV10": 0.04, "rev-vdW-DF2": -0.07}, {"member": "Cl_ad in antimonene", "note": "HSE06's gap is 1.80 eV.", "HSE06": -0.15, "screened hybrid": -0.14, "r²SCAN+rVV10": -0.18, "rev-vdW-DF2": -0.14}, {"member": "Cl_ad in ZrNCl", "note": "HSE06's gap is 2.89 eV. At the charge 0, r²SCAN+rVV10 has another shape or spin than HSE06, and rev-vdW-DF2 starts from that.", "HSE06": 1.14, "screened hybrid": 1.16, "r²SCAN+rVV10": 0.79, "rev-vdW-DF2": 0.66}, {"member": "Cl_ad in TiS₃", "note": "HSE06's gap is 1.09 eV.", "HSE06": 0.52, "screened hybrid": 0.49, "r²SCAN+rVV10": 0.49, "rev-vdW-DF2": 0.41}, {"member": "Cl_ad in BiOCl", "note": "HSE06's gap is 3.77 eV. At the charge -1, r²SCAN+rVV10 has another shape or spin than HSE06, and rev-vdW-DF2 starts from that.", "HSE06": -0.62, "screened hybrid": -0.54, "r²SCAN+rVV10": -0.57, "rev-vdW-DF2": -0.4}], "agreement": {"margin": 0.1, "all methods": {"on_each_member's_sign": {"agree": 27, "disagree": 0, "too_close_to_tell": 9}, "on_each_pair's_order": {"agree": 449, "disagree": 24, "too_close_to_tell": 157}}, "screened hybrid against HSE06": {"on_each_member's_sign": {"agree": 33, "disagree": 0, "too_close_to_tell": 3}, "on_each_pair's_order": {"agree": 515, "disagree": 1, "too_close_to_tell": 114}, "mean_difference": 0.0139, "mean_absolute_difference_as_percent_of_the_mean_size": 8.5, "mean_absolute_difference_in_changes_between_members_as_percent_of_their_mean_size": 9.2}, "r²SCAN+rVV10 against HSE06": {"on_each_member's_sign": {"agree": 32, "disagree": 0, "too_close_to_tell": 4}, "on_each_pair's_order": {"agree": 504, "disagree": 0, "too_close_to_tell": 126}, "mean_difference": -0.0125, "mean_absolute_difference_as_percent_of_the_mean_size": 20.1, "mean_absolute_difference_in_changes_between_members_as_percent_of_their_mean_size": 23.2}, "rev-vdW-DF2 against HSE06": {"on_each_member's_sign": {"agree": 28, "disagree": 0, "too_close_to_tell": 8}, "on_each_pair's_order": {"agree": 465, "disagree": 17, "too_close_to_tell": 148}, "mean_difference": -0.0197, "mean_absolute_difference_as_percent_of_the_mean_size": 36.9, "mean_absolute_difference_in_changes_between_members_as_percent_of_their_mean_size": 39.8}}}]}